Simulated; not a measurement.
{"material": "InSe on WS₂", "family": "stacked monolayers of unlike semiconductors", "design": {"first": "WS2", "second": "InSe"}, "what": "The band offsets of one monolayer on another. The barrier for an electron is the second sheet's conduction edge less the first's, and for a hole the first's valence edge less the second's. Where a sheet's two faces are of different elements, the one named last faces the other sheet. A polar sheet's free structure may be given either way up. No sheet's stability was tested. Structures are Cartesian, in Å.", "method": "Each free sheet is relaxed in r²SCAN+rVV10 within its structure type, after a rough relaxation in PBEsol. Its band edges against the vacuum are HSE06's, with r²SCAN's shift by spin–orbit coupling. A slightly strained common cell, relaxed in r²SCAN+rVV10, adds the dipole that joining makes. It stands for a twisted or incommensurate stack, on which the spacing and binding depend. The sheets' mixing of states and screening of each other are left out, as are excitons, and an alloy is one ordered cell. All is in VASP, without spin polarisation.", "check_against_measurements": {"summary": "No barrier for electrons was scored against a measurement in this family. Five between dichalcogenides of Mo, W or Pt were missed by 0.07 eV on average (Baranowski 2017, Li 2021, Catanzaro 2023, Zhao 2024, Zhang 2025). The one that was found for another sheet, from MoS₂ into BN, is converted from two measurements for holes that disagree (Xing 2020, Huberich 2026), and the calculation is 1.3 eV under their mean. The barrier for holes failed its check, mostly through doubtful measurements that it missed by up to 2.8 eV, as from WSe₂ into SnS₂ (Zribi 2019). It was 0.4 to 0.5 eV too small into BN from three dichalcogenides (Ulstrup 2019, Sushko 2020, Magorrian 2022), and 0.4 too large from MoSe₂ into PbI₂ (Xiao 2020). From WS₂ into GaS it is 0.97 eV, against 0.58 for stoichiometric GaS and 0.92 for a sulphur-poor film (Lu 2021). The least change below is a guess from those misses. No binding energy was checked.", "properties": {"barrier for electrons": {"bar": "unchecked", "least_change_taken_as_resolved": "0.6 eV"}}, "failed": {"barrier for holes": "an error in a change of 1.12 eV, against a bar of 0.35 and 1.07 for predicting no change, mostly through three doubtful measurements among nine"}}, "caution": "Some of these results are doubtful; see the notes after them.", "first": {"name": "WS2", "formula": "WS2", "structure_type": "trigonal prisms, like MoS₂", "edges_against_the_facing_vacuum_eV": {"r2SCAN": {"valence": -5.894, "conduction": -3.929}, "HSE06": {"valence": -6.093, "conduction": -3.777}, "HSE06_with_spin_orbit_shift": {"valence": -5.878, "conduction": -3.834}}, "edges_in_this_cell's_zone": ["K", "K"], "gap_eV": 2.044, "least_direct_gap_eV": 2.044, "vacuum_rise_from_far_to_facing_side_eV": -0.0, "before_relaxing": {"symbols": ["S", "W", "S"], "cell": [[3.1702, 0.0, 0.0], [-1.5851, 2.745474, 0.0], [0.0, 0.0, 17.166287]], "positions": [[0.0, 1.830316, 7.0], [0.0, 0.0, 8.583144], [0.0, 1.830316, 10.166287]]}, "relaxed": {"symbols": ["S", "W", "S"], "cell": [[3.173337, 0.0, 0.0], [-1.586668, 2.74819, 0.0], [0.0, 0.0, 17.126216]], "positions": [[-0.0, 1.832127, 7.0], [-0.0, 0.0, 8.563108], [-0.0, 1.832127, 10.126216]]}}, "second": {"name": "InSe", "formula": "InSe", "structure_type": "like GaSe, with pairs of bonded cations", "edges_against_the_facing_vacuum_eV": {"r2SCAN": {"valence": -6.247, "conduction": -4.191}, "HSE06": {"valence": -6.51, "conduction": -4.098}, "HSE06_with_spin_orbit_shift": {"valence": -6.481, "conduction": -4.092}}, "edges_in_this_cell's_zone": ["0.26 Å⁻¹ from Γ", "Γ"], "gap_eV": 2.388, "least_direct_gap_eV": 2.426, "vacuum_rise_from_far_to_facing_side_eV": 0.0, "before_relaxing": {"symbols": ["Se", "In", "In", "Se"], "cell": [[4.0348, 0.0, 0.0], [-2.0174, 3.494239, 0.0], [0.0, 0.0, 19.238218]], "positions": [[0.0, 2.329493, 7.0], [0.0, 0.0, 8.199109], [0.0, 0.0, 11.039109], [0.0, 2.329493, 12.238218]]}, "relaxed": {"symbols": ["Se", "In", "In", "Se"], "cell": [[4.011502, 0.0, 0.0], [-2.005751, 3.474063, 0.0], [0.0, 0.0, 19.338105]], "positions": [[-0.0, 2.316042, 7.0], [-0.0, 0.0, 8.276036], [-0.0, 0.0, 11.062069], [-0.0, 2.316042, 12.338105]]}}, "alignment": "type II, with electrons in InSe and holes in WS₂, 1.81 eV apart", "barriers_from_first_into_second_eV": {"electron": -0.235, "hole": 0.58}, "stack": {"principal_strains": [[-0.022, -0.022], [0.0235, 0.0235]], "spacing_A": 3.469, "rigid_binding_meV_per_A2": 14.38, "rise_of_second_sheet_by_the_dipole_eV": 0.023, "before_relaxing": {"symbols": ["S", "W", "S", "S", "W", "S", "S", "W", "S", "S", "W", "S", "S", "W", "S", "S", "W", "S", "S", "W", "S", "Se", "In", "In", "Se", "Se", "In", "In", "Se", "Se", "In", "In", "Se", "Se", "In", "In", "Se"], "cell": [[8.211548, 0.0, 0.0], [4.105775, 7.11141, 0.0], [0.0, 0.0, 25.803321]], "positions": [[8.211549, 4.74094, 7.0], [7.03847, 6.095494, 8.563108], [8.211549, 4.74094, 10.126216], [2.932697, 3.725024, 7.0], [9.971166, 5.079579, 8.563108], [2.932697, 3.725024, 10.126216], [5.865392, 2.709109, 7.0], [4.692314, 4.063663, 8.563108], [5.865392, 2.709109, 10.126216], [8.798088, 1.693193, 7.0], [7.625009, 3.047747, 8.563108], [8.798088, 1.693193, 10.126216], [3.519236, 0.677277, 7.0], [2.346157, 2.031831, 8.563108], [3.519236, 0.677277, 10.126216], [10.557706, 6.772771, 7.0], [5.278853, 1.015916, 8.563108], [10.557706, 6.772771, 10.126216], [5.278853, 5.756856, 7.0], [0.0, 0.0, 8.563108], [5.278853, 5.756856, 10.126216], [4.415774, 2.54047, 18.803321], [2.362887, 3.725705, 17.527285], [2.362887, 3.725705, 14.741252], [4.415774, 2.54047, 13.465216], [8.521549, 2.54047, 18.803321], [6.468662, 3.725705, 17.527285], [6.468662, 3.725705, 14.741252], [8.521549, 2.54047, 13.465216], [6.468662, 6.096175, 18.803321], [0.31, 0.17, 17.527285], [0.31, 0.17, 14.741252], [6.468662, 6.096175, 13.465216], [10.574436, 6.096175, 18.803321], [4.415774, 0.17, 17.527285], [4.415774, 0.17, 14.741252], [10.574436, 6.096175, 13.465216]]}, "relaxed": {"symbols": ["S", "W", "S", "S", "W", "S", "S", "W", "S", "S", "W", "S", "S", "W", "S", "S", "W", "S", "S", "W", "S", "Se", "In", "In", "Se", "Se", "In", "In", "Se", "Se", "In", "In", "Se", "Se", "In", "In", "Se"], "cell": [[8.211548, 0.0, 0.0], [4.105775, 7.11141, 0.0], [0.0, 0.0, 25.910487]], "positions": [[8.211146, 4.74224, 7.003266], [7.038041, 6.094777, 8.594758], [8.212311, 4.740984, 10.184455], [2.931813, 3.725234, 7.005151], [9.969998, 5.080574, 8.591748], [2.929774, 3.726816, 10.184431], [5.866852, 2.711613, 7.003226], [4.691559, 4.062706, 8.59337], [5.870959, 2.709855, 10.180491], [8.799732, 1.694856, 7.000831], [7.627335, 3.048269, 8.590871], [8.798704, 1.686256, 10.172437], [3.518172, 0.675717, 7.004712], [2.347068, 2.031441, 8.592402], [3.520474, 0.677265, 10.183806], [10.554949, 6.772252, 7.0], [5.27853, 1.018657, 8.589193], [10.558533, 6.778913, 10.169131], [5.281006, 5.753901, 7.002979], [1.6e-05, -0.001443, 8.584862], [5.273434, 5.756556, 10.178518], [4.416214, 2.540302, 18.910487], [2.36425, 3.723089, 17.681799], [2.363144, 3.724034, 14.88043], [4.411978, 2.54026, 13.642642], [8.520934, 2.540358, 18.909098], [6.468184, 3.724425, 17.68133], [6.466042, 3.727688, 14.876928], [8.516865, 2.547229, 13.650665], [6.46908, 6.096349, 18.909057], [0.311301, 0.168561, 17.681689], [0.311496, 0.17071, 14.875297], [6.473506, 6.098509, 13.643533], [10.574879, 6.095982, 18.908874], [4.417669, 0.169724, 17.681496], [4.414678, 0.171481, 14.877501], [10.573871, 6.087828, 13.65521]]}}, "notes_on_the_results": {"warnings": ["One barrier is too near zero for this method to settle the type of alignment."]}, "run_times": ["r²SCAN+rVV10 relaxation of a free sheet in VASP, on 10×10 k-points (3 atoms): 177 s on 16 vCPUs (AMD EPYC).", "r²SCAN and HSE06 bands of a free sheet in VASP, on 18×18 k-points (3 atoms): 328 s on 16 vCPUs (AMD EPYC).", "r²SCAN bands of a free sheet with spin–orbit coupling in VASP, on 36×36 k-points (3 atoms): 400 s on 16 vCPUs (AMD EPYC).", "r²SCAN+rVV10 relaxation of a free sheet in VASP, on 8×8 k-points (4 atoms): 367 s on 16 vCPUs (AMD EPYC).", "r²SCAN and HSE06 bands of a free sheet in VASP, on 12×12 k-points (4 atoms): 353 s on 16 vCPUs (AMD EPYC).", "r²SCAN bands of a free sheet with spin–orbit coupling in VASP, on 24×24 k-points (4 atoms): 667 s on 16 vCPUs (AMD EPYC).", "r²SCAN+rVV10 search for the stack's spacing in VASP, on 3×3 k-points (37 atoms): 1,144 s on 16 vCPUs (AMD EPYC).", "r²SCAN+rVV10 relaxation of the stack in VASP, on 3×3 k-points (37 atoms): 2,784 s on 16 vCPUs (AMD EPYC).", "r²SCAN+rVV10 energy and dipole of the stack in VASP, on 3×3 k-points (37 atoms): 627 s on 16 vCPUs (Intel Xeon).", "r²SCAN+rVV10 energy and dipole of the stack's lower sheet in VASP, on 3×3 k-points (21 atoms): 443 s on 16 vCPUs (AMD EPYC).", "r²SCAN+rVV10 energy and dipole of the stack's upper sheet in VASP, on 3×3 k-points (16 atoms): 425 s on 16 vCPUs (AMD EPYC)."]}